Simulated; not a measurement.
{"molecule": "Ta(vinyl)Cl4", "what": "How tetrachloro(vinyl)tantalum ionises, takes up an electron and breaks into ions, in the gas", "formula": "C2H3Cl4Ta", "ligands": {"vinyl": "vinyl"}, "about": "Each species is calculated as one molecule in vacuum, in its lowest form found. Molecules are chosen to fill series, and some have never been made.", "series": ["The ions of TaCl4X, in the gas", "Ions by the loss of X from TaCl4X, in the gas", "Ions by the loss of Cl from TaCl4X, in the gas"], "method": {"program": "PySCF 2.15.1, with density fitting. Our own code converges most of its orbitals, by direct minimisation, moves the atoms, and does some of its sums in a faster order.", "structures": "Relaxed in ωB97X-D3(BJ) and def2-TZVP (def2-SVP on C and H past 12 atoms), with core potentials beyond Kr, and with diffuse s and p functions for an anion. Differences of its forces gave the harmonic vibrations. Hirshfeld's charges and spins rest on spherical, spin-restricted Hartree–Fock atoms in their ground configurations, with fractional fillings.", "search": "A neutral's shapes, conformers and spins were searched with the learned potential OrbMol-v2, and then with DFT. Each ion was relaxed in its likely spins, first in def2-SVP, from the neutral's structure, from forms that the potential proposed and, with up to 8 atoms, from stretched and bent ones. It's the lowest form that any start reached, even if its bonds changed. Other isomers weren't searched for, and may lie lower.", "energies": "Differences of single points on those structures, with all electrons and scalar relativity (X2C), in x2c-TZVPPall with diffuse s, p and d functions (on H, x2c-TZVPall with a diffuse s). Each electronic state is the lowest found in ωB97X-D3(BJ), and the other methods start from it. Open shells are unrestricted, and so is a singlet where that was found to lower it. The main method is ωB97M-V, whose VV10 term is added after convergence, and B2GP-PLYP is a double hybrid. Each species has the spin that is lowest in ωB97M-V, unless all three other functionals put another lower. PBE0, and r²SCAN more so, tend to spread a hole or an extra electron too widely, which makes such ions too stable. An anion counts only if it holds its electron, in ωB97M-V and at its own structure, since the energy of one that doesn't depends on the basis.", "CCSD(T)": "On BHandHLYP's determinant of the same state, in x2c-QZVPPall with diffuse s to f functions (on H, x2c-TZVPPall with diffuse s and p). The empty orbitals are cut to the natural ones with fillings over about 10⁻⁴, and MP2 adds the rest. The valence is correlated, with the outer core of groups 1 to 12 and the filled d shell of groups 13 and 14. It isn't extrapolated to a complete basis.", "shared_terms": "Every method's value includes the same spin–orbit shift, from two-component X2C with Boettger's screening, in a split-valence basis, with 30% exact and 70% non-collinear Slater exchange, whose spin part is scaled where a transition metal's spin would otherwise change. In tests that scaling itself lowered a state by up to 0.14 eV (2% of an ionisation energy), and which states had it isn't recorded. The shift can also miss much of a degenerate level's lowering, which matters most in small radicals of heavy metals. Adiabatic values and thresholds are for 0 K, with the same unscaled zero-point energies. Vertical ones have none. An affinity is positive where the anion lies below the neutral.", "neutrals_whose_search_was_refined_in_PBE0-D3(BJ)_in_dft": ["Ta(vinyl)Cl4", "TaCl4", "C2H3"]}, "checks_against_measurements": ["On 24 measured vertical ionisation energies of transition metals' compounds (d⁰ and d¹⁰ halides and oxides, metallocenes and two carbonyls), ωB97M-V is off by a mean of 0.22 eV (2.3%), which passes the limit of 5% that was set beforehand, as do its trends. It had no case like this one, so this counts as unchecked.", "On 23 measured adiabatic ionisation energies of transition metals' compounds (small oxides, carbonyls, Cp compounds and three monofluorides), ωB97M-V is off by a mean of 0.22 eV (2.9%), which passes the limit of 5% that was set beforehand, as do its trends. It had no case like this one, so this counts as unchecked.", "On 36 measured adiabatic electron affinities of transition metals' compounds (mostly oxides and carbonyls, with only two halides), ωB97M-V is off by a mean of 0.20 eV (9.8%), which passes the limit of 12% that was set beforehand, as do its trends. It had no case like this one, so this counts as unchecked.", "On 14 measured vertical detachment energies (two thirds of them of metal halides' closed-shell anions), ωB97M-V is off by a mean of 0.13 eV (2.7%), but that is too few to judge. It gave no value for 1 more. Its mean signed error is -2.0%, and its largest is 0.22 eV. Its differences between related molecules are 17% off, and 5 of the 5 that are clearly not zero have the right sign. The other methods' mean errors are PBE0-D3(BJ) 11.1% on 14, r²SCAN-D4 15.0% on 14, B2GP-PLYP-D3(BJ) 5.4% on 14, CCSD(T) 1.2% on 14.", "On 16 measured thresholds of dissociative ionisation (of halomethanes, three hydrides and three carbonyls), ωB97M-V is off by a mean of 0.25 eV (2.1%), which passes the limit of 3% that was set beforehand, as do its trends. It had no case like this one, so this counts as unchecked.", "Vertical affinities and the other thresholds have no check of their own."], "check_of_the_search": "120 of these molecules, of up to 25 atoms, were drawn at random and calculated again from other starts, with twice the search. Of 63 main-group ones, 59 kept their ionisation energies and adiabatic affinity within 0.05 eV (about 0.5% of an ionisation energy), and in 1 a value changed by over 0.2 eV or only one search found the ion. Of 57 with a transition metal, 54 kept their ionisation energies and adiabatic affinity within 0.05 eV (about 0.5% of an ionisation energy), and in none a value changed by over 0.2 eV or only one search found the ion.", "check_in_a_second_code": "Psi4 1.11 repeated ωB97M-V's single points for 56 small molecules drawn at random, from its own first guess and with no search for the electronic state. Of 99 adiabatic ionisation energies and affinities, 88 agree within 0.02 eV (about 0.2% of an ionisation energy, or 1% of an affinity), and 9 differ by over 0.1 eV. In 8 of those Psi4's total energies are the higher, as they would be if it stopped in a higher state. The median difference is 0.3 meV. ", "doubts": ["Some of these results are doubtful; see the notes after them."], "ionisation": {"vertical_ionisation_energy": {"eV": {"ωB97M-V": 10.37, "PBE0-D3(BJ)": 10.19, "r²SCAN-D4": 10.01, "B2GP-PLYP-D3(BJ)": 10.4, "CCSD(T)": 10.56}, "agreement": "They agree on its sign, and span 0.55 eV (5% of ωB97M-V's).", "of_which_eV": {"spin–orbit": 0.0}}, "adiabatic_ionisation_energy": {"the_ion_is": "rearranged", "eV": {"ωB97M-V": 8.83, "PBE0-D3(BJ)": 8.68, "r²SCAN-D4": 8.75, "B2GP-PLYP-D3(BJ)": 8.92, "CCSD(T)": 8.98}, "agreement": "They agree on its sign, and span 0.30 eV (3% of ωB97M-V's).", "of_which_eV": {"zero-point": 0.03, "spin–orbit": -0.01}}, "the_ion's_relaxation_from_the_neutral's_structure_in_ωB97M-V_eV": -1.56, "the_orbital_that_is_emptied_in_ωB97M-V": {"percent_on": {"C 2p": 77, "Cl 3p": 16}, "rms_radius_Å": 1.8, "without_that_electron_it_is_a": "doublet"}, "notes": ["Ta(vinyl)Cl4⁺ has 1 new Ta–C contact at a bonding distance (2.31 Å) and 1 new C–Cl contact at a bonding distance (1.73 Å).", "A spectrum is unlikely to show the adiabatic value, since that form is so unlike the neutral, and a barrier may lie between them.", "In the search's def2-SVP, the lowest form with the neutral's bonds is a doublet 0.3 eV higher, which may not be a minimum."]}, "attachment": {"vertical_electron_affinity": {"eV": {"ωB97M-V": 2.1, "PBE0-D3(BJ)": 1.97, "r²SCAN-D4": 1.86, "B2GP-PLYP-D3(BJ)": 1.88, "CCSD(T)": 1.98}, "agreement": "They agree on its sign, and span 0.24 eV (11% of ωB97M-V's).", "of_which_eV": {"spin–orbit": 0.07}}, "adiabatic_electron_affinity": {"eV": {"ωB97M-V": 2.41, "PBE0-D3(BJ)": 2.22, "r²SCAN-D4": 2.14, "B2GP-PLYP-D3(BJ)": 2.16, "CCSD(T)": 2.3}, "agreement": "They agree on its sign, and span 0.27 eV (11% of ωB97M-V's).", "of_which_eV": {"zero-point": 0.05, "spin–orbit": 0.05}}, "anion's_vertical_detachment_energy": {"eV": {"ωB97M-V": 2.65, "PBE0-D3(BJ)": 2.48, "r²SCAN-D4": 2.36, "B2GP-PLYP-D3(BJ)": 2.39, "CCSD(T)": 2.51}, "agreement": "They agree on its sign, and span 0.29 eV (11% of ωB97M-V's).", "of_which_eV": {"spin–orbit": 0.06}}, "the_ion's_relaxation_from_the_neutral's_structure_in_ωB97M-V_eV": -0.28, "the_extra_electron's_orbital_in_the_relaxed_anion_in_ωB97M-V": {"percent_on": {"Ta 5d": 70, "Cl 3p": 17, "C 2p": 6, "beyond the free atoms' filled and partly filled shells": 6}, "rms_radius_Å": 1.8, "without_that_electron_it_is_a": "singlet"}}, "breaking": {"a_threshold_is": "The least energy that an electron has to bring, for two parts at rest in their lowest forms. An ion can appear later than that, since no barrier or rate of breaking is calculated, and attachment happens only at the molecule's resonances, which aren't calculated either. A negative threshold means that the step gives out energy. To break a bond into neutrals or an ion pair, an electron usually has to excite the molecule first, which can take several eV more than the energy given. Only the breaks that are listed were calculated, and another, such as one within a ligand or the loss of H2 or HX, may need less.", "breaks": [{"parts": [{"species": "TaCl4", "name": "tantalum tetrachloride", "spins": {"TaCl4": "doublet", "TaCl4⁺": "singlet", "TaCl4⁻": "triplet"}, "in_ωB97M-V_eV": {"adiabatic ionisation energy": 7.26, "adiabatic electron affinity": 1.92}}, {"species": "C2H3", "name": "vinyl radical", "spins": {"C2H3": "doublet", "C2H3⁺": "singlet", "C2H3⁻": "singlet"}, "in_ωB97M-V_eV": {"adiabatic ionisation energy": 8.45, "adiabatic electron affinity": 0.7}}], "thresholds": [{"bond dissociation energy at 0 K": "Ta(vinyl)Cl4 → TaCl4 + C2H3", "eV": {"ωB97M-V": 2.64, "PBE0-D3(BJ)": 2.69, "r²SCAN-D4": 2.64, "B2GP-PLYP-D3(BJ)": 2.87, "CCSD(T)": 2.74}, "agreement": "They agree on its sign, and span 0.23 eV (9% of ωB97M-V's).", "of_which_eV": {"zero-point": -0.16, "spin–orbit": -0.01}}, {"dissociative ionisation": "e⁻ + Ta(vinyl)Cl4 → TaCl4⁺ + C2H3 + 2 e⁻", "eV": {"ωB97M-V": 9.9, "PBE0-D3(BJ)": 9.82, "r²SCAN-D4": 9.66, "B2GP-PLYP-D3(BJ)": 9.9, "CCSD(T)": 9.87}, "agreement": "They agree on its sign, and span 0.24 eV (2% of ωB97M-V's).", "of_which_eV": {"zero-point": -0.14, "spin–orbit": 0.01}, "dissociation_energy_of_Ta(vinyl)Cl4⁺_into_these_in_ωB97M-V_eV": 1.07}, {"dissociative ionisation": "e⁻ + Ta(vinyl)Cl4 → TaCl4 + C2H3⁺ + 2 e⁻", "eV": {"ωB97M-V": 11.1, "PBE0-D3(BJ)": 11.39, "r²SCAN-D4": 11.4, "B2GP-PLYP-D3(BJ)": 11.45, "CCSD(T)": 11.36}, "agreement": "They agree on its sign, and span 0.35 eV (3% of ωB97M-V's).", "of_which_eV": {"zero-point": -0.21, "spin–orbit": -0.01}, "dissociation_energy_of_Ta(vinyl)Cl4⁺_into_these_in_ωB97M-V_eV": 2.27}, {"dissociative attachment": "e⁻ + Ta(vinyl)Cl4 → TaCl4⁻ + C2H3", "eV": {"ωB97M-V": 0.72, "PBE0-D3(BJ)": 0.9, "r²SCAN-D4": 0.94, "B2GP-PLYP-D3(BJ)": 1.13, "CCSD(T)": 0.92}, "agreement": "They agree on its sign, and span 0.41 eV (57% of ωB97M-V's).", "of_which_eV": {"zero-point": -0.19, "spin–orbit": -0.03}, "dissociation_energy_of_Ta(vinyl)Cl4⁻_into_these_in_ωB97M-V_eV": 3.13}, {"dissociative attachment": "e⁻ + Ta(vinyl)Cl4 → TaCl4 + C2H3⁻", "eV": {"ωB97M-V": 1.94, "PBE0-D3(BJ)": 2.17, "r²SCAN-D4": 2.18, "B2GP-PLYP-D3(BJ)": 2.27, "CCSD(T)": 2.07}, "agreement": "They agree on its sign, and span 0.33 eV (17% of ωB97M-V's).", "of_which_eV": {"zero-point": -0.18, "spin–orbit": -0.01}, "dissociation_energy_of_Ta(vinyl)Cl4⁻_into_these_in_ωB97M-V_eV": 4.35}, {"ion pair": "e⁻ + Ta(vinyl)Cl4 → TaCl4⁻ + C2H3⁺ + e⁻", "eV": {"ωB97M-V": 9.17, "PBE0-D3(BJ)": 9.6, "r²SCAN-D4": 9.7, "B2GP-PLYP-D3(BJ)": 9.7, "CCSD(T)": 9.54}, "agreement": "They agree on its sign, and span 0.53 eV (6% of ωB97M-V's).", "of_which_eV": {"zero-point": -0.24, "spin–orbit": -0.03}}]}, {"parts": [{"species": "Ta(vinyl)Cl3", "name": "trichloro(vinyl)tantalum", "spins": {"Ta(vinyl)Cl3": "doublet", "Ta(vinyl)Cl3⁺": "singlet", "Ta(vinyl)Cl3⁻": "singlet"}, "in_ωB97M-V_eV": {"adiabatic ionisation energy": 6.88, "adiabatic electron affinity, to Ta(vinyl)Cl3⁻ (rearranged)": 2.2}, "notes": ["Ta(vinyl)Cl3⁻ has 1 new Ta–C contact at a bonding distance (2.16 Å).", "In the search's def2-SVP, the lowest form with the neutral's bonds is a triplet 0.5 eV higher, which may not be a minimum."]}, {"species": "Cl", "name": "chlorine atom", "spins": {"Cl": "doublet", "Cl⁺": "triplet", "Cl⁻": "singlet"}, "in_ωB97M-V_eV": {"adiabatic ionisation energy": 12.99, "adiabatic electron affinity": 3.59}}], "thresholds": [{"bond dissociation energy at 0 K": "Ta(vinyl)Cl4 → Ta(vinyl)Cl3 + Cl", "eV": {"ωB97M-V": 3.68, "PBE0-D3(BJ)": 3.73, "r²SCAN-D4": 3.82, "B2GP-PLYP-D3(BJ)": 3.88, "CCSD(T)": 3.76}, "agreement": "They agree on its sign, and span 0.20 eV (5% of ωB97M-V's).", "of_which_eV": {"zero-point": -0.08, "spin–orbit": -0.07}}, {"dissociative ionisation": "e⁻ + Ta(vinyl)Cl4 → Ta(vinyl)Cl3⁺ + Cl + 2 e⁻", "eV": {"ωB97M-V": 10.56, "PBE0-D3(BJ)": 10.52, "r²SCAN-D4": 10.55, "B2GP-PLYP-D3(BJ)": 10.54, "CCSD(T)": 10.57}, "agreement": "They agree on its sign, and span 0.05 eV (0% of ωB97M-V's).", "of_which_eV": {"zero-point": -0.05, "spin–orbit": -0.06}, "dissociation_energy_of_Ta(vinyl)Cl4⁺_into_these_in_ωB97M-V_eV": 1.74}, {"dissociative ionisation": "e⁻ + Ta(vinyl)Cl4 → Ta(vinyl)Cl3 + Cl⁺ + 2 e⁻", "eV": {"ωB97M-V": 16.67, "PBE0-D3(BJ)": 16.7, "r²SCAN-D4": 16.85, "B2GP-PLYP-D3(BJ)": 16.77, "CCSD(T)": 16.66}, "agreement": "They agree on its sign, and span 0.19 eV (1% of ωB97M-V's).", "of_which_eV": {"zero-point": -0.08, "spin–orbit": -0.05}, "dissociation_energy_of_Ta(vinyl)Cl4⁺_into_these_in_ωB97M-V_eV": 7.84}, {"dissociative attachment": "e⁻ + Ta(vinyl)Cl4 → Ta(vinyl)Cl3⁻ (rearranged) + Cl", "eV": {"ωB97M-V": 1.49, "PBE0-D3(BJ)": 1.54, "r²SCAN-D4": 1.68, "B2GP-PLYP-D3(BJ)": 1.48, "CCSD(T)": 1.35}, "agreement": "They agree on its sign, and span 0.33 eV (22% of ωB97M-V's).", "of_which_eV": {"zero-point": -0.11, "spin–orbit": -0.06}, "dissociation_energy_of_Ta(vinyl)Cl4⁻_into_these_in_ωB97M-V_eV": 3.89}, {"dissociative attachment": "e⁻ + Ta(vinyl)Cl4 → Ta(vinyl)Cl3 + Cl⁻", "eV": {"ωB97M-V": 0.1, "PBE0-D3(BJ)": 0.21, "r²SCAN-D4": 0.25, "B2GP-PLYP-D3(BJ)": 0.37, "CCSD(T)": 0.24}, "agreement": "They agree on its sign, and span 0.27 eV (270% of ωB97M-V's).", "of_which_eV": {"zero-point": -0.08, "spin–orbit": -0.03}, "dissociation_energy_of_Ta(vinyl)Cl4⁻_into_these_in_ωB97M-V_eV": 2.51}, {"ion pair": "e⁻ + Ta(vinyl)Cl4 → Ta(vinyl)Cl3⁺ + Cl⁻ + e⁻", "eV": {"ωB97M-V": 6.98, "PBE0-D3(BJ)": 7.0, "r²SCAN-D4": 6.98, "B2GP-PLYP-D3(BJ)": 7.03, "CCSD(T)": 7.05}, "agreement": "They agree on its sign, and span 0.07 eV (1% of ωB97M-V's).", "of_which_eV": {"zero-point": -0.05, "spin–orbit": -0.02}}]}], "notes": ["In ωB97M-V the lowest dissociative ionisation here is e⁻ + Ta(vinyl)Cl4 → TaCl4⁺ + C2H3 + 2 e⁻, at 9.90 eV. It's the lowest in the other methods too.", "In ωB97M-V the lowest dissociative attachment here is e⁻ + Ta(vinyl)Cl4 → Ta(vinyl)Cl3 + Cl⁻, at 0.10 eV. It's the lowest in the other methods too."]}, "structures": [{"species": "Ta(vinyl)Cl4", "spin": "singlet", "in_ωB97X-D3(BJ)": {"parts": [{"part": "Ta", "count": 1, "Hirshfeld_charge_e": 0.63}, {"part": "vinyl", "count": 1, "distances_Å": {"Ta–C": 2.12}, "Hirshfeld_charge_e": -0.1}, {"part": "Cl", "count": 2, "distances_Å": {"Ta–Cl": 2.28}, "Hirshfeld_charge_e": -0.12}, {"part": "Cl", "count": 2, "distances_Å": {"Ta–Cl": 2.314}, "Hirshfeld_charge_e": -0.15}], "angles_degrees": {"C–Ta–Cl": [85, 88, 117, 118], "Cl–Ta–Cl": [91, 92, 125, 173]}, "zero_point_energy_eV": 1.297, "atoms_Å": "Ta 0.000 0.000 0.000; C -0.163 0.761 -2.972; C 0.158 -0.200 -2.105; H -0.209 0.564 -4.041; H -0.398 1.774 -2.662; H 0.370 -1.192 -2.497; Cl -1.960 0.798 0.848; Cl -0.836 -2.157 -0.078; Cl 1.780 -0.659 1.254; Cl 0.848 2.139 -0.214"}}, {"species": "Ta(vinyl)Cl4⁺", "spin": "doublet", "⟨S²⟩_in_ωB97M-V": 0.75, "starts_relaxed": {"by the learned potential": 27, "by DFT": 3}, "in_ωB97X-D3(BJ)": {"parts": [{"part": "Ta", "count": 1, "Hirshfeld_charge_e": 0.64, "Hirshfeld_spin": 0.42}, {"part": "vinyl", "count": 1, "distances_Å": {"Ta–C": 2.293}, "Hirshfeld_charge_e": 0.2, "Hirshfeld_spin": 0.36}, {"part": "Cl", "count": 1, "distances_Å": {"Ta–Cl": 2.719}, "Hirshfeld_charge_e": 0.2, "Hirshfeld_spin": 0.07}, {"part": "Cl", "count": 1, "distances_Å": {"Ta–Cl": 2.235}, "Hirshfeld_charge_e": -0.02, "Hirshfeld_spin": 0.03}, {"part": "Cl", "count": 1, "distances_Å": {"Ta–Cl": 2.241}, "Hirshfeld_charge_e": -0.02, "Hirshfeld_spin": 0.09}, {"part": "Cl", "count": 1, "distances_Å": {"Ta–Cl": 2.224}, "Hirshfeld_charge_e": 0.01, "Hirshfeld_spin": 0.04}], "angles_degrees": {"C–Ta–Cl": [39, 91, 119, 121], "Cl–Ta–Cl": [87, 89, 103, 106, 114, 156]}, "zero_point_energy_eV": 1.322, "atoms_Å": "Ta 0.000 0.000 0.000; C 2.032 0.643 -0.886; C 2.072 0.854 0.486; H 1.740 1.444 -1.564; H 2.612 -0.173 -1.305; H 2.675 0.323 1.213; Cl 1.165 2.202 1.088; Cl -1.697 1.337 -0.570; Cl -0.182 -0.871 2.056; Cl -0.144 -1.792 -1.308"}}, {"species": "Ta(vinyl)Cl4⁻", "spin": "doublet", "⟨S²⟩_in_ωB97M-V": 0.75, "starts_relaxed": {"by the learned potential": 27, "by DFT": 3}, "in_ωB97X-D3(BJ)": {"parts": [{"part": "Ta", "count": 1, "Hirshfeld_charge_e": 0.44, "Hirshfeld_spin": 0.75}, {"part": "vinyl", "count": 1, "distances_Å": {"Ta–C": 2.12}, "Hirshfeld_charge_e": -0.29, "Hirshfeld_spin": 0.09}, {"part": "Cl", "count": 2, "distances_Å": {"Ta–Cl": 2.344}, "Hirshfeld_charge_e": -0.25, "Hirshfeld_spin": 0.01}, {"part": "Cl", "count": 2, "distances_Å": {"Ta–Cl": 2.417}, "Hirshfeld_charge_e": -0.34, "Hirshfeld_spin": 0.07}], "angles_degrees": {"C–Ta–Cl": [88, 92, 112, 114], "Cl–Ta–Cl": [89, 90, 91, 135, 179]}, "zero_point_energy_eV": 1.251, "atoms_Å": "Ta 0.000 0.000 0.000; C -0.157 0.747 -2.944; C 0.206 -0.224 -2.098; H -0.266 0.575 -4.017; H -0.375 1.753 -2.596; H 0.413 -1.207 -2.527; Cl -2.081 0.855 0.658; Cl -0.870 -2.254 0.080; Cl 1.910 -0.738 1.138; Cl 0.890 2.242 -0.068"}}], "notes_on_the_results": {"doubts": ["ωB97M-V is 0.37 eV from CCSD(T) for e⁻ + Ta(vinyl)Cl4 → TaCl4⁻ + C2H3⁺ + e⁻, so the main value is unsure.", "The singlet of TaCl4⁻ lies too close to its triplet to be sure of its spin."]}, "run_times": ["ωB97X-D3(BJ) relaxations of a neutral species, with its vibrations, and its single points in four functionals and with spin–orbit coupling, and its ions at that structure, its Hartree–Fock orbitals and its dipole in small fields, in PySCF, 3 runs (5 to 10 atoms): 790 to 1,618 s each on 8 vCPUs (AMD EPYC).", "CCSD(T) in a quadruple-zeta basis, in PySCF, 6 runs (10 atoms): 675 to 10,434 s each on 32 vCPUs (AMD EPYC).", "search over the ions' shapes, conformers and spins, with the learned potential OrbMol-v2, 4 runs (5 to 10 atoms): 27 to 63 s each on 4 vCPUs (AMD EPYC).", "ωB97X-D3(BJ) relaxations of a cation, with its vibrations, and its single points in four functionals and with spin–orbit coupling, in PySCF, 3 runs (5 to 10 atoms): 286 to 1,864 s each on 8 vCPUs (AMD EPYC).", "ωB97X-D3(BJ) relaxations of an anion, with its vibrations, and its single points in four functionals and with spin–orbit coupling, in PySCF, 3 runs (5 to 10 atoms): 682 to 2,632 s each on 8 vCPUs (AMD EPYC).", "CCSD(T) in a quadruple-zeta basis, in PySCF, 12 runs (5 to 9 atoms): 331 to 7,421 s each on 16 vCPUs (AMD EPYC, Intel Xeon).", "ωB97X-D3(BJ) relaxations of a neutral species, with its vibrations, and its single points in four functionals and with spin–orbit coupling, and its ions at that structure, its Hartree–Fock orbitals and its dipole in small fields, in PySCF, 2 runs (1 to 5 atoms): 20 to 86 s each on 4 vCPUs (AMD EPYC).", "CCSD(T) in a quadruple-zeta basis, in PySCF, 6 runs (1 to 5 atoms): 6 to 20 s each on 4 vCPUs (AMD EPYC).", "ωB97X-D3(BJ) relaxations of a cation, with its vibrations, and its single points in four functionals and with spin–orbit coupling, in PySCF, 2 runs (1 to 5 atoms): 14 to 48 s each on 4 vCPUs (AMD EPYC).", "ωB97X-D3(BJ) relaxations of an anion, with its vibrations, and its single points in four functionals and with spin–orbit coupling, in PySCF, 2 runs (1 to 5 atoms): 13 to 56 s each on 4 vCPUs (AMD EPYC).", "search over shapes, conformers and spins, with the learned potential OrbMol-v2 (9 atoms): 17 s on 4 vCPUs (AMD EPYC)."]}